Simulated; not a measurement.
{"formula": "Rh2ZnGa2", "space_group": "P4/mbm", "property": "optical response and colour of a metal", "method": {"name": "r²SCAN", "program": "dft", "known_error": "In our tests on 21 metals, its reflectance near 633 nm missed the measured one by 4 percentage points in the median, but by 19 to 28 in copper, TiN and AuAl₂, and in an earlier test by 38 in VN."}, "notes": ["The spectrum is that of independent particles, without local fields or spin–orbit coupling. The free electrons' damping isn't calculated, but taken as 0.1 eV. The transitions between bands are smeared by 0.1 eV, and their lifetimes, which would smooth peaks and dips, are left out.", "A reflectance is a flat surface's at normal incidence, and the colour is that of its mirror reflection in daylight. They and ε are means over polarisations. The film is free-standing and has that mean ε, and the sunlight is AM1.5G. The sphere is far smaller than the wavelength, and a value for a range is a mean over photon energy.", "The lowest plasmon is taken as the first energy at which ε₁ rises through zero with an ε₂ under 2, or under 5 if that zero is sharp. The strongest peak of energy loss can lie far higher. Over 8 eV ε₁ often grazes zero, so the plasmon can be many eV wide, and another zero could have counted. Its energy hasn't been tested against measurement."], "structure": {"cell": {"a": 6.991, "c": 2.98}, "sites": [["Rh", "4g", 0.1538, 0.6538, 0], ["Zn", "2a", 0, 0, 0], ["Ga", "4h", 0.3551, 0.8551, 0.5]], "relaxed_in": "r²SCAN", "starting_structure": "a calculated one from the Alexandria database"}, "values": {"unscreened_plasma_energy_of_free_electrons_eV": 5.44, "least_unscreened_plasma_energy_over_polarisations_eV": 4.36, "polarisation_of_plasmon_and_onset": "across c", "lowest_plasmon_eV": 17.18, "interband_onset_eV": null, "reflectance_percent": {"450 nm": 43, "550 nm": 48, "633 nm": 45, "650 nm": 45}, "permittivity_at_633_nm": {"ε1": 1.4, "ε2": 14}, "interband_ε2": {"0.5 eV": 54, "0.75 eV": 20, "1 eV": 13, "1.25 eV": 12, "1.5 eV": 11, "2 eV": 14, "3 eV": 8.8, "5 eV": 9.4}, "colour_CIELAB": {"L*": 74, "a*": -4, "b*": 4, "C*": 5}, "sunlight_absorbed_by_an_opaque_piece_percent": 44, "daylight_through_a_10_nm_film_percent": 33, "width_of_hyperbolic_range_eV": 0.0, "absorption_of_a_small_sphere_in_water_um2_per_um3": {"400 to 700 nm": 18, "700 to 1350 nm": 7.7}, "mean_interband_ε2_from_800_to_2500_nm": 19}, "ground_state": {"method": "r²SCAN", "program": "dft", "energy_above_hull_meV_per_atom": 74, "magnetic_order": "none"}, "notes_on_the_results": {"notes": ["The free electrons' plasma energy is 5.44 eV (5.9 across c and 4.4 along c). The plasmon is given for light polarised across c, where the crystal conducts best. That polarisation's ε₁ first rises through zero at 1.96 eV, but with an ε₂ of 16 that is too damped to count as a plasmon. The lowest zero that is sharp, or has little loss, is the plasmon at 17.18 eV.", "Up to 8 eV, the mean ε₂ of the transitions between bands has local peaks of 14 at 2.1 eV and 11 at 6.3 eV. For light polarised across c, the ε₂ of the transitions between bands is already over 1 at 0.3 eV, the lowest energy that is looked at, so no onset is given. A clear window, in which it stays under 1 just above the plasmon, is looked for only where the plasmon lies under 5 eV.", "At 633 nm, by axis, ε is 0.00 + 16i across c and 4.2 + 9.0i along c. Depending on the polarisation, it reflects 50% across c and 35% along c, a contrast of 15 points.", "The absorption of a small sphere of it in water has no strong, clear peak between 0.5 and 5 eV, but rises to 41 μm² per μm³ by 5 eV. The sphere's plasmon needs ε₁ near −3.5 and a small ε₂.", "From 1.98 eV to 3.10 eV, ε₁ is negative for one polarisation and positive for another, and that is the widest of several such stretches. But to count as hyperbolic it has to be larger in size than ε₂ in both, and no such range is 0.05 eV wide. Within that stretch it comes nearest at 2.32 eV, where ε is −5.1 + 15i across c and 7.2 + 7.0i along c."]}, "run_times": {"this_property": ["r²SCAN single point with independent-particle optics (10 atoms, 400 k-points, 200-point k-mesh for the optics, 140 bands, k·p interpolation between the k-points): 69 s on 4 vCPUs (AMD EPYC)."]}}